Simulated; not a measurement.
{"formula": "HfTiInC", "space_group": "P6_3mc", "property": "orbital make-up of the electronic states", "method": {"name": "r²SCAN, with Löwdin's projections of the states", "program": "our DFT code", "known_error": "In our tests on 61 crystals, our DFT code and VASP agreed within 0.05 eV on a centre and 1 point on a share nine times in ten, but another choice of orbitals often changes a share by 10 to 60% of itself, and typically moves a centre by 0.1 eV, or by 0.3 for an early metal's d and 0.7 for a metal's p."}, "notes": ["Our DFT code projects the states on free atoms' orbitals, made orthogonal by Löwdin's method, and our own script averages over energy, so counts and shares are approximate.", "A shell's centre is the mean energy of the middle 80% of its filled states, over all its element's atoms, and its marks are the means around their 10% and 90% points. Its count includes its share of the bonds, so a formally empty shell has one too.", "Energies are from the Fermi level, and states are counted down to −17 eV. A shell may have gaps between its marks, so its centre is a mean and needn't be a level. Weight in a distant band can pull a mark far out, and the centre too.", "Densities of states are of both spins, and are converged to about 5%, except beside narrow peaks and in dips. Those at the Fermi level are averaged over about 0.1 eV, so beside a steep edge they take in its tail.", "The rest of the states lies in shells that aren't named, such as most elements' outer s, or in no orbital, as between the atoms. Most metals' empty p shells aren't projected on, so their neighbours' counts and shares take in part of that weight.", "These states are calculated without spin–orbit coupling, which would split Hf 5d and In 5p."], "values": {"filled_shells": {"Hf 5d": {"electrons_per_atom": 3.0, "centre_eV": null, "lower_mark_eV": null, "upper_mark_eV": -0.6}, "Ti 3d": {"electrons_per_atom": 2.8, "centre_eV": -2.17, "lower_mark_eV": -6.1, "upper_mark_eV": -0.5}, "In 5s": {"electrons_per_atom": 1.2, "centre_eV": -5.4, "lower_mark_eV": -8.3, "upper_mark_eV": -2.1}, "In 5p": {"electrons_per_atom": 2.3, "centre_eV": -2.67, "lower_mark_eV": null, "upper_mark_eV": -0.8}, "C 2p": {"electrons_per_atom": 3.3, "centre_eV": -3.53, "lower_mark_eV": -5.0, "upper_mark_eV": -2.4}}, "states_at_the_fermi_level_per_eV_per_atom": 0.26, "mean_states_per_eV_per_atom_in_ranges_from_the_fermi_level": {"−1.5 to 0 eV": 0.6, "−0.3 to 0 eV": 0.29, "0 to 0.3 eV": 0.25, "0 to 1.5 eV": 0.45}, "shares_at_the_fermi_level_percent": {"Ti 3d": 49, "Hf 5d": 33, "In 5p": 9, "In 5s": 3, "C 2p": 2, "the rest": 4}, "states_at_the_fermi_level_per_eV_per_atom_of_its_element": {"Hf 5d": 0.34, "Ti 3d": 0.5, "In 5s": 0.03, "In 5p": 0.098, "C 2p": 0.023}}, "structure": {"cell": {"a": 3.229, "c": 14.468}, "sites": [["Hf", "2b", "1/3", "2/3", 0], ["Ti", "2b", "1/3", "2/3", 0.3392], ["In", "2b", "1/3", "2/3", 0.6743], ["C", "2a", 0, 0, 0.4131]], "relaxed_in": "r²SCAN", "starting_structure": "a calculated one from the Open Quantum Materials Database"}, "ground_state": {"method": "r²SCAN", "program": "our DFT code", "energy_above_hull_meV_per_atom": 21, "magnetic_order": "none"}, "notes_on_the_results": {"notes": ["Part of Hf 5d lies far down, among the s bands, which pull its lower mark down to −8.2 eV, and can pull its centre too, which comes out at −2.79 eV, so neither is given as a value.", "Part of In 5p lies far down, among the s bands, which pull its lower mark down to −6.9 eV, so that isn't given as a value.", "Within 1.5 eV of the Fermi level the density of states, per eV and atom and averaged over about 0.1 eV, is highest (0.93) at −1.40 eV. It stays above half of that from −1.78 to −0.48 eV, which reaches beyond those 1.5 eV. Within 1.5 eV of the Fermi level it is lowest (0.25) at +0.10 eV."]}, "run_times": {"this_property": ["Our DFT code, r²SCAN single point with density of states (8 atoms, 507 k-points, 2,645-point k-mesh for the density of states): 66 s on 4 vCPUs (AMD EPYC)."]}}